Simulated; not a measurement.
{"formula": "LaMgPd2In4", "space_group": "Amm2", "property": "orbital make-up of the electronic states", "method": {"name": "r²SCAN, with Löwdin's projections of the states", "program": "our DFT code", "known_error": "In our tests on 61 crystals, our DFT code and VASP agreed within 0.05 eV on a centre and 1 point on a share nine times in ten, but another choice of orbitals often changes a share by 10 to 60% of itself, and typically moves a centre by 0.1 eV, or by 0.3 for an early metal's d and 0.7 for a metal's p."}, "notes": ["Our DFT code projects the states on free atoms' orbitals, made orthogonal by Löwdin's method, and our own script averages over energy, so counts and shares are approximate.", "A shell's centre is the mean energy of the middle 80% of its filled states, over all its element's atoms, and its marks are the means around their 10% and 90% points. Its count includes its share of the bonds, so a formally empty shell has one too.", "Energies are from the Fermi level, and states are counted down to −12 eV, or −17 for La 5d, In 5s and In 5p. A shell may have gaps between its marks, so its centre is a mean and needn't be a level. Weight in a distant band can pull a mark far out, and the centre too.", "Densities of states are of both spins, and are converged to about 5%, except beside narrow peaks and in dips. Those at the Fermi level are averaged over about 0.1 eV, so beside a steep edge they take in its tail.", "The rest of the states lies in shells that aren't named, such as most elements' outer s, or in no orbital, as between the atoms. Most metals' empty p shells aren't projected on, so their neighbours' counts and shares take in part of that weight.", "The d shell of La is wide enough to take in part of the neighbours' states, so its weight in the filled states and at the Fermi level can be too high.", "The f shell of La is empty in the free atom, so its count is mixed in from other states, and its weight in the filled states and at the Fermi level depends much on the projection.", "These states are calculated without spin–orbit coupling, which would split In 5p."], "values": {"filled_shells": {"La 5d": {"electrons_per_atom": 2.2, "centre_eV": -2.64, "lower_mark_eV": -6.3, "upper_mark_eV": -0.4}, "La 4f": {"electrons_per_atom": 0.2, "centre_eV": -1.93, "lower_mark_eV": -4.3, "upper_mark_eV": -0.2}, "Pd 4d": {"electrons_per_atom": 9.3, "centre_eV": -3.5, "lower_mark_eV": -4.6, "upper_mark_eV": -2.4}, "In 5s": {"electrons_per_atom": 1.1, "centre_eV": -5.93, "lower_mark_eV": -8.3, "upper_mark_eV": -1.8}, "In 5p": {"electrons_per_atom": 2.2, "centre_eV": -2.97, "lower_mark_eV": -6.7, "upper_mark_eV": -0.6}}, "states_at_the_fermi_level_per_eV_per_atom": 0.4, "mean_states_per_eV_per_atom_in_ranges_from_the_fermi_level": {"−1.5 to 0 eV": 0.42, "−0.3 to 0 eV": 0.33, "0 to 0.3 eV": 0.44, "0 to 1.5 eV": 0.42}, "shares_at_the_fermi_level_percent": {"In 5p": 47, "La 5d": 22, "Pd 4d": 8, "In 5s": 8, "La 4f": 3, "the rest": 12}, "states_at_the_fermi_level_per_eV_per_atom_of_its_element": {"La 5d": 0.69, "La 4f": 0.095, "Pd 4d": 0.13, "In 5s": 0.065, "In 5p": 0.38}}, "structure": {"cell": {"a": 7.786, "b": 4.51, "c": 10.208}, "sites": [["La", "2a", 0, 0, 0], ["Mg", "2b", 0.5, 0, 0.1332], ["Pd", "2a", 0, 0, 0.2809], ["Pd", "2b", 0.5, 0, 0.862], ["In", "4c", 0.213, 0, 0.7078], ["In", "4c", 0.3086, 0, 0.4211]], "relaxed_in": "r²SCAN", "starting_structure": "a calculated one from the Open Quantum Materials Database"}, "ground_state": {"method": "r²SCAN", "program": "our DFT code", "energy_above_hull_meV_per_atom": 42, "magnetic_order": "none"}, "notes_on_the_results": {"notes": ["Within 1.5 eV of the Fermi level the density of states, per eV and atom and averaged over about 0.1 eV, is highest (0.62) at the upper end of that range. Within 1.5 eV of the Fermi level it is lowest (0.31) at −0.30 eV."]}, "run_times": {"this_property": ["Our DFT code, r²SCAN single point with density of states (8 atoms, 405 k-points, 2,304-point k-mesh for the density of states): 49 s on 16 vCPUs (AMD EPYC)."]}}